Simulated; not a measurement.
{"formula": "Bi2GeS4", "space_group": "R-3m", "property": "point defect", "of": {"defect": "S vacancy", "site": ["S", "6c", 0, 0, 0.1294]}, "method": {"name": "r²SCAN+rVV10 supercell at one k-point, searched from several starting structures in PBEsol, corrected for its size, and set against HSE06's band edges", "program": "VASP 6.6.1, with our DFT code for the band edges and the permittivity, and pydefect 0.10.1 for the correction", "known_error": "Seven anion vacancies' levels were 0.6 eV from measured ones on average; formation energies were 0.5 eV off for Schottky and Frenkel pairs, nearly all in halides, and a like calculation of neutral oxygen vacancies was 0.8 eV off."}, "notes": ["The remaining notes are on the crystal's structure and ground state.", "The ground state's two gaps alone don't show whether spin–orbit coupling has inverted the bands.", "Without spin–orbit coupling, the gap in r²SCAN+rVV10 of a compound of Pb, Bi or Po can be far wider than the real one, as it is in PbTe and Bi₂Te₃.", "With spin–orbit coupling a gap in r²SCAN+rVV10 is usually too narrow, unless the bands are inverted, so it needn't be nearer the real one than the gap without."], "caution": "Some of these results are doubtful; see the notes after them.", "values": {"host_band_gap_eV": 1.23, "stable_charges": [2, 0], "further_charges_may_be_stable": true, "transition_levels": [{"charges": "+2/0", "above_valence_band_eV": 1.07, "below_conduction_band_eV": 0.15}], "formation_energy_with_fermi_level_at_valence_band_top_eV": {"+2": -1.05, "0": 1.09}, "formation_energy_with_fermi_level_in_mid_gap_eV": 0.17, "growth_for_these_energies": {"favours_the_defect": "most", "chemical_potentials_from_elements_at_0_K_eV": {"S": -0.6}, "in_equilibrium_with": ["the phases into which the crystal would decompose, in its place", "elemental Ge", "solid GeS₂ from the Materials Project"]}}, "structure": {"cell": {"a": 3.959, "c": 37.547}, "sites": [["Bi", "6c", 0, 0, 0.4238], ["Ge", "3a", 0, 0, 0], ["S", "6c", 0, 0, 0.1294], ["S", "6c", 0, 0, 0.2936]], "relaxed_in": "r²SCAN+rVV10", "starting_structure": "a calculated one, made by putting other elements into a structure from the Materials Project or the Crystallography Open Database and relaxing it with the learned potential PET-OMat"}, "ground_state": {"method": "r²SCAN+rVV10", "program": "our DFT code", "energy_above_hull_meV_per_atom": 68, "magnetic_order": "none"}, "notes_on_the_results": {"notes": ["By its imaginary polar vibration the perfect crystal would distort at 0 K, and these numbers are for the undistorted form.", "Charges from +2 to 0 were calculated, in a supercell of 49 atoms whose images lie 10.5 Å apart. There, at one mean-value k-point, away from Γ, VASP relaxed eight defect structures with PBEsol, and then, with r²SCAN+rVV10, the best at each charge that the defect held. A relaxation stops, often at its first step in the second functional, once it is predicted to gain under 4 meV more in the first or 8 meV in the second, and that gain is counted. One that runs out of steps may have up to 50 meV left. The size correction (after Kumagai and Oba) uses a static permittivity taken as 14 to over 200 by axis. In our DFT code's perturbation theory with r²SCAN a polar vibration is imaginary, at 58i cm⁻¹, so the crystal has no static permittivity of its own, and that vibration is taken as real and very soft. Of two sites it is on the one that is lowest at a charge of +2, by 0.23 eV in PBEsol. Its other charges were started only there, and on another site its levels may differ.", "Aligned by the mean electrostatic potential, HSE06's valence-band top lies 0.22 eV below r²SCAN+rVV10's, and its conduction-band bottom 0.07 eV above r²SCAN+rVV10's, whose gap is 0.94 eV with the supercell's settings. These values leave out spin–orbit coupling, which narrows the ground state's gap by 0.45 eV. Unless it is said below, a deep level stays put while those edges move, so its depth changes by that edge's shift.", "The level (+2/0) takes more than one electron at once (negative U), and there the charge +1 lies 0.15 eV higher by a hydrogen-like estimate.", "At a charge of +2, its 3 nearest Bi (at first 2.71 Å away) move about 0.05 Å outwards. At a charge of 0, its 3 nearest Bi (at first 2.71 Å away) move about 0.1 Å inwards.", "These energies put the crystal 68 meV per atom above its competing phases of other formulas, so it is taken as level with them, which narrows the chemical potentials' range or fixes them.", "No run was made at a negative charge, since the search stops where PBEsol shows no level of the defect's own for more electrons, so such a state isn't ruled out.", "With the Fermi level less than 0.53 eV above the valence-band top its energy is below zero, so it would form until it had pushed the Fermi level back. No growth is in equilibrium with so unstable a crystal. Its own atoms' chemical potentials are on average 0.07 eV higher than those that are used, and one element's may be many times that, which would shift the formation energies, but not the levels.", "The remaining notes are on the crystal's structure and ground state.", "Another structure of this formula, one built by analogy with a form of PbBi₂S₄, in space group Pnma, lies 9 meV per atom below the crystal."]}, "run_times": {"this_property": ["Our DFT code, r²SCAN single point, 2 runs (7 atoms): 4 s (256 k-points) and 6 s (64 k-points) on 4 vCPUs.", "Our DFT code, r²SCAN single point with band energies, 4 runs (7 atoms): from 4 s (64 k-points, bands at 11 k-points) to 10 s (64 k-points, bands at 14 k-points) on 4 vCPUs (Intel Xeon), summing to 29 s.", "Our DFT code, HSE06 single point with band energies (7 atoms, 100 k-points, bands at 3 k-points): 53 s on 16 vCPUs (AMD EPYC).", "Our DFT code, r²SCAN DFPT Γ-point phonons, permittivity and Born charges with their ground state (7 atoms, 128 k-points, 1,024-point k-mesh for the density and further k-points of its own for the field's response): 6 s on one H100 GPU.", "pydefect, finite-size charge corrections, 7 runs: 3 to 9 s each on 4 vCPUs (Intel Xeon), summing to 30 s.", "Its runs, timed or not, include those on the perfect crystal, and any on an element, but not those behind its hull of competing phases."]}}